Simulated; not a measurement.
{"formula": "Rb3Dy3PaS8", "space_group": "R-3m", "property": "Bader charges", "method": {"name": "r²SCAN+rVV10, with Bader's analysis of the density", "program": "our DFT code", "known_error": "In our tests on ten compounds of lanthanides with 4f in the core, our DFT code's charge on the lanthanide was 0.03 to 0.08 e higher than VASP's, and no other element's differed by more."}, "notes": ["Sites are numbered by element in the order of the structure's list, and are given only where an element's atoms differ by 0.05 e or more.", "A Bader charge is not an oxidation state: in a salt it's usually smaller, and in an alloy it also counts how the atoms share the space.", "Our own script averages the atoms' charges, and gives any maximum of the density on a bond between two like atoms of a non-metal or metalloid to those atoms.", "The values leave out spin–orbit coupling.", "The remaining notes are on the crystal's structure and ground state.", "Few compounds of Pa have been made, so a missing competing phase is likelier than usual.", "Dy is calculated as trivalent, with its 4f electrons held in the core, so their moment and levels are left out. Its PAW file is pslibrary's, regenerated with an added f projector that was set by agreement with VASP.", "A partly filled 5f shell has several states in r²SCAN, and a calculation can end in one that is up to 0.1 eV per atom above the lowest, with another gap and another ranking of the magnetic orders.", "r²SCAN puts the filled 5f levels of protactinium too high and the empty ones too low, so the real gap may be much wider than r²SCAN's.", "r²SCAN+rVV10 can choose the wrong magnetic order, or give one to a crystal that really has none."], "caution": "The crystal's structure or ground state is in some doubt; see the notes after the results.", "values": {"mean_charges_e": {"Rb": 0.81, "Dy": 1.97, "Pa": 2.23, "S": -1.32}, "charges_of_unlike_sites_e": {"S1": -1.38, "S2": -1.3}, "mean_basin_volumes_Å3": {"Rb": 28.0, "Dy": 15.8, "Pa": 20.1, "S": 33.3}}, "structure": {"cell": {"a": 8.046, "c": 23.121}, "sites": [["Rb", "9d", 0.5, 0, 0.5], ["Dy", "9e", 0.5, 0, 0], ["Pa", "3a", 0, 0, 0], ["S", "6c", 0, 0, 0.2696], ["S", "18h", 0.1662, 0.8338, 0.0635]], "relaxed_in": "r²SCAN+rVV10", "starting_structure": "a calculated one from the Alexandria database"}, "ground_state": {"method": "r²SCAN+rVV10", "program": "our DFT code", "energy_above_hull_meV_per_atom": 11, "magnetic_order_without_4f_moments": "antiferromagnetic", "kind_of_order_is_decided_in_this_method": false}, "notes_on_the_results": {"notes": ["The basins leave out 3% of the cell, where the density is under 0.001 electrons per bohr³.", "The remaining notes are on the crystal's structure and ground state.", "The ground state's moments on protactinium are the spins alone, without the orbital moments that spin–orbit coupling brings. The real moments on protactinium, and their order, may be quite different, or they may vanish.", "The magnetic order is undecided, since the lowest states are too close to rank with confidence. The spins lie 8.0 Å or more apart and hardly couple, so they would be paramagnetic at all but the lowest temperatures.", "The gap depends on the order: in r²SCAN+rVV10 and on the same k-points, another state, with a net moment of 1.0 μB per formula unit, has a gap that is 0.06 eV narrower."]}, "run_times": {"this_property": ["Our DFT code, r²SCAN+rVV10 single point with Bader charges (30 atoms, 64 k-points, spin-polarised): 50 s on 16 vCPUs (AMD EPYC)."]}}